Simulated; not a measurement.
{"formula": "NaDyS2", "space_group": "R-3m", "property": "elastic stiffness", "method": {"name": "r²SCAN, from the stresses under strains of about 1% with the atoms relaxed, at 0 K", "program": "our DFT code", "known_error": "In our tests of r²SCAN on semiconductors and insulators without moments, the bulk modulus was typically 6% from the measured one (167 crystals), and the shear modulus 4%, mostly too high (57)."}, "notes": ["The constants are the independent ones, in Voigt's notation, with x along a and y in the plane of a and b.", "The first three moduli are a polycrystal's, as Hill's means of Reuss's and Voigt's bounds, and they give the sound speeds and the Debye temperature. The hydrostatic bulk modulus is a single crystal's, in the limit of zero pressure. The minimum conductivity is Cahill's estimate of what vibrations alone would carry in the same solid fully disordered, at high temperature, and isn't the crystal's.", "An elastically stable crystal can still have unstable vibrations.", "With 4f held in the core, any softening from those electrons' order or their response to a strain is left out. In our tests on 19 such crystals of trivalent lanthanides, eight of them elements, the bulk modulus was typically 4% from the measured one.", "The remaining notes are on the crystal's structure and ground state.", "Dy is calculated as trivalent, with its 4f electrons held in the core, so their moment and levels are left out. Its PAW file is pslibrary's, regenerated with an added f projector that was set by agreement with VASP.", "The gap in r²SCAN is usually too narrow, but the 4f levels that are left out, above all Pr's and Tb's, can really lie inside a wide gap, and make the real one narrower still."], "caution": "The crystal's structure or ground state is in some doubt; see the notes after the results.", "values": {"bulk_modulus_GPa": 50.1, "shear_modulus_GPa": 33.9, "young_modulus_GPa": 83.0, "poisson_ratio": 0.22, "elastically_stable": true, "elastic_constants_GPa": {"C11": 117, "C12": 29.5, "C13": 24.6, "C33": 72.1, "C44": 27.9, "C14": 4.6}, "density_g_per_cm3": 4.59, "hydrostatic_bulk_modulus_GPa": 48.6, "bulk_modulus_bounds_GPa": [48.6, 51.5], "shear_modulus_bounds_GPa": [32.8, 35.1], "universal_anisotropy_index": 0.41, "bulk_over_shear_modulus": 1.48, "young_moduli_along_x_y_z_GPa": [103, 103, 63.8], "linear_compressibilities_along_x_y_z_per_TPa": [5.08, 5.08, 10.4], "longitudinal_sound_speed_km_per_s": 4.56, "transverse_sound_speed_km_per_s": 2.72, "mean_sound_speed_km_per_s": 3.01, "debye_temperature_K": 317, "minimum_lattice_thermal_conductivity_W_per_m_K": 0.7}, "structure": {"cell": {"a": 3.969, "c": 19.847}, "sites": [["Na", "3a", 0, 0, 0], ["Dy", "3b", 0, 0, 0.5], ["S", "6c", 0, 0, 0.2427]], "relaxed_in": "r²SCAN", "starting_structure": "a calculated one from the Materials Project"}, "ground_state": {"method": "r²SCAN", "program": "our DFT code", "energy_above_hull_meV_per_atom": 0, "magnetic_order_without_4f_moments": "none"}, "notes_on_the_results": {"notes": ["The remaining notes are on the crystal's structure and ground state.", "Learned potentials relaxed some other structures of this formula and put them higher, and DFT didn't calculate them, so one may still be lower."]}, "run_times": {"this_property": ["Our DFT code, r²SCAN relaxation in a fixed cell for the elastic constants, 5 runs (4 atoms, 242 k-points): from 8 s (2 steps) to 15 s (3 steps) on 4 vCPUs (AMD EPYC), summing to 59 s."]}}